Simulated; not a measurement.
{"material": "Pt₃In on Ge(001)", "family": "metallic compounds on silicon and germanium", "design": {"semiconductor": "Ge", "face": "(001)", "contact": "Pt3In"}, "name": "Pt₃In on Ge(001)", "semiconductor": "Ge", "semiconductor_face": "(001)", "contact": "Pt3In", "contact_structure": "relaxed from COD 9009698", "contact_space_group": "Pm-3m", "spin": "none, so any magnetic order is left out", "terminating_element": null, "segregated_element": null, "method": "Periodic cells of alternating semiconductor and contact, each with two interfaces and its own orientation of the contact, which takes the strain. The learned potential PET-MAD chose each cell's endings and arrangement. Our DFT code then relaxed all but the semiconductor's middle in r²SCAN (PAW, 480 eV). A barrier joins r²SCAN's Fermi level to the bulk's HSE06 band edges through the electrostatic potential in that middle, with spin–orbit coupling in the valence edge. It and the interface energy are means of the cell's two interfaces. The interface energy is against the bulk semiconductor and the strained contact, whose strain energy is the learned potential's, at the chemical potentials given, which are in the middle of any range that is left free, and against the pure element for any added atoms. That with no reservoir has each cell at the potentials that favour it least, of those that the two crystals allow. A relaxation has settled once its forces are under 0.12 eV/Å and the next step promises under 0.03 eV, or once they are under 0.35 eV/Å and two steps have gained under 0.03 eV.", "check_against_measurements": {"summary": "This method failed its comparison with measurements on such contacts. Against published barriers of 12 compound contacts on Si and Ge, half of them sputtered nitrides and most with one reading, it was 0.30 eV off (root mean square). The difference between two contacts was 0.36 eV off, which is worse than the 0.26 eV of predicting none, and had the right sign in only 7 of 18 pairs that differ by 0.2 eV or more. Three of the nitrides, including the worst miss, had an amorphous layer at the interface, which the calculation lacks, but it fails without them too. SiGe and interface energies are unchecked. So these values are this method's, and aren't known to be a real contact's.", "properties": {}}, "known_limit": "In the comparison with measurements, six of the seven contacts on Ge whose electron barriers were calculated under 0.35 eV measure 0.49 to 0.60 eV. So a low calculated electron barrier on Ge, or a high one for holes, is probably not a real contact's.", "notes": ["every interface is clean and at 0 K; the search lets the outer 3 to 4 Å of each crystal mix, which for a reactive metal can take up most or all of the contact, as that may be only 11 Å thick", "the search is short and can miss the lowest arrangement, and the barriers have no image lowering or band bending", "the k-mesh is shifted to leave out the zone's centre, so states at a band's very edge aren't sampled; a negative barrier means that the Fermi level lies in the band, and its size is rough", "VASP supplied the band edges' small steps from the k-mesh to the true extrema, and the spin–orbit shift"], "caution": "Some of these results are doubtful; see the notes after them.", "electron_barrier_eV": 0.64, "hole_barrier_eV": 0.02, "hse06_band_gap_eV": 0.65, "interface_energy_J_per_m2": -0.14, "interface_energy_with_no_reservoir_J_per_m2": 0.17, "values_are": "means over the cells", "cells_without_a_result": 0, "barrier_standard_error_eV": 0.08, "barrier_standard_error_is": "from the 0.14 eV by which such a contact's cells usually scatter", "chemical_potentials_against_the_elements_eV": {"Ge": 0.0, "Pt": -0.29, "In": -0.87}, "cells": [{"contact_face": "(100)", "contact_strains_percent": [-0.0, -0.0], "area_angstrom2": 80.5, "formula": "Ge85In15Pt57", "electron_barrier_eV": 0.71, "hole_barrier_eV": -0.06, "interface_energy_J_per_m2": -0.25, "k_mesh": [4, 4, 1], "largest_force_eV_per_angstrom": 0.062, "relaxation_settled": true, "thickest_mixed_layer_angstrom": 3.2, "contact_atoms": 72, "contact_atoms_over_3.6_angstrom_from_the_semiconductors": 32, "structure_from_the_learned_potential": {"lattice_angstrom": [[4.013, 8.027, 0.0], [-8.027, 4.013, 0.0], [-2.504, 0.131, 38.19]], "species": ["Pt", "In", "Pt", "Pt", "Pt", "Pt", "In", "In", "In", "In", "Pt", "Ge", "Pt", "Pt", "Ge", "Ge", "Ge", "Pt", "Pt", "Ge", "Ge", "Ge", "Ge", "Pt", "Pt", "Ge", "Ge", "Pt", "Pt", "Pt", "Pt", "Ge", "Ge", "Ge", "Ge", "Ge", "Ge", "Ge", "Ge", "Ge", "Ge", "Ge", "Ge", "Ge", "Ge", "Ge", "Ge", "Ge", "Ge", "Ge", "Ge", "Ge", "Ge", "Ge", "Ge", "Ge", "Ge", "Ge", "Ge", "Ge", "Ge", "Ge", "Ge", "Ge", "Ge", "Ge", "Ge", "Ge", "Ge", "Ge", "Ge", "Ge", "Ge", "Ge", "Ge", "Ge", "Ge", "Ge", "Ge", "Ge", "Ge", "Ge", "Ge", "Ge", "Ge", "Ge", "Ge", "Ge", "Ge", "Ge", "Ge", "Ge", "Ge", "Ge", "Ge", "Ge", "Ge", "Pt", "Pt", "Pt", "Ge", "Pt", "Ge", "Ge", "Pt", "Ge", "Ge", "Ge", "Ge", "Ge", "Pt", "Ge", "Pt", "Pt", "Pt", "Pt", "Pt", "Pt", "Pt", "In", "Pt", "In", "Pt", "Pt", "In", "In", "In", "Pt", "Pt", "Pt", "Pt", "Pt", "Pt", "Pt", "Pt", "Pt", "Pt", "In", "In", "In", "In", "In", "Pt", "Pt", "Pt", "Pt", "Pt", "Pt", "Pt", "Pt", "Pt", "Pt", "Pt", "Pt", "Pt", "Pt", "Pt"], "cartesian_positions_angstrom": [[-5.11, 5.718, -15.373], [0.09, 2.098, -15.262], [-1.864, 8.116, -15.335], [-4.275, 11.318, -15.235], [-2.817, 2.486, -15.244], [0.437, 4.918, -15.178], [-4.732, 8.584, -15.172], [-2.351, 5.353, -15.163], [-5.55, 2.898, -15.106], [0.868, 7.666, -15.077], [-1.48, 0.849, -13.202], [-5.584, 6.596, -13.19], [-4.302, 4.416, -13.008], [-0.568, 6.226, -12.912], [-2.215, 3.211, -12.973], [-2.163, 8.137, -12.992], [-3.844, 11.016, -12.824], [0.21, 3.447, -12.731], [-4.412, 8.56, -12.196], [1.206, 7.537, -11.608], [-4.359, 2.699, -11.179], [-0.266, 1.579, -11.061], [-4.019, 6.145, -11.067], [-6.383, 3.987, -10.961], [-1.067, 8.416, -10.858], [0.214, 4.956, -10.804], [-3.203, 9.805, -10.219], [-6.234, 6.767, -10.181], [-2.452, 1.665, -10.056], [-1.886, 5.816, -10.036], [2.335, 5.807, -10.0], [-2.07, 3.772, -8.739], [-6.056, 4.662, -8.633], [2.041, 7.802, -8.566], [-1.962, 7.76, -8.554], [2.032, 4.141, -8.228], [-4.018, 4.07, -7.236], [0.027, 0.074, -7.162], [0.035, 7.989, -7.122], [-0.134, 3.984, -7.091], [-3.904, 8.018, -7.022], [-0.025, 10.065, -5.754], [-3.991, 5.982, -5.671], [-3.966, 10.095, -5.706], [-0.014, 2.005, -5.663], [-0.027, 6.004, -5.677], [2.007, 6.02, -4.257], [-2.007, 2.007, -4.257], [-2.007, 6.02, -4.257], [-2.007, 10.033, -4.257], [-6.02, 6.02, -4.257], [2.007, 8.027, -2.838], [-2.007, 4.013, -2.838], [-2.007, 8.027, -2.838], [-6.02, 4.013, -2.838], [-6.02, 8.027, -2.838], [-4.013, 8.027, -1.419], [0.0, 0.0, -1.419], [0.0, 4.013, -1.419], [0.0, 8.027, -1.419], [-4.013, 4.013, -1.419], [-4.013, 10.033, 0.0], [0.0, 2.007, 0.0], [0.0, 6.02, 0.0], [0.0, 10.033, 0.0], [-4.013, 6.02, 0.0], [-2.007, 6.02, 1.419], [-2.007, 10.033, 1.419], [-6.02, 6.02, 1.419], [2.007, 6.02, 1.419], [-2.007, 2.007, 1.419], [-2.007, 8.027, 2.838], [-6.02, 4.013, 2.838], [-6.02, 8.027, 2.838], [2.007, 8.027, 2.838], [-2.007, 4.013, 2.838], [0.0, 4.013, 4.257], [0.0, 8.027, 4.257], [-4.013, 4.013, 4.257], [-4.013, 8.027, 4.257], [0.0, 0.0, 4.257], [0.015, 6.025, 5.706], [-0.058, 10.041, 5.697], [-4.013, 6.004, 5.694], [-4.04, 10.045, 5.674], [0.057, 1.992, 5.687], [-1.998, 1.969, 7.006], [-2.003, 5.972, 7.11], [2.023, 6.016, 7.148], [-5.985, 5.934, 7.166], [-2.088, 10.177, 7.156], [-2.182, 8.048, 8.435], [-1.934, 3.898, 8.499], [-5.931, 7.964, 8.541], [2.089, 8.062, 8.609], [-6.081, 4.055, 8.828], [-0.103, 8.997, 9.494], [0.08, 3.706, 9.978], [-3.98, 8.024, 10.043], [-3.962, 3.335, 10.081], [0.657, 6.122, 10.291], [-0.087, 0.649, 10.223], [-3.708, 5.685, 10.528], [-4.22, 10.325, 10.816], [-1.313, 7.459, 11.038], [-1.833, 2.424, 11.038], [1.64, 3.912, 11.849], [-5.548, 2.871, 12.264], [-6.765, 5.127, 12.431], [0.506, 7.798, 12.615], [-4.595, 6.571, 12.612], [-1.841, 5.692, 12.629], [-3.027, 9.064, 12.674], [2.267, 6.065, 12.728], [-1.352, 0.841, 12.862], [-0.581, 3.584, 12.893], [-3.442, 3.82, 12.943], [0.451, 1.746, 14.813], [-1.254, 10.6, 14.822], [-4.034, 11.03, 14.831], [-4.453, 8.257, 14.898], [-1.665, 7.874, 14.899], [1.115, 7.497, 14.968], [-1.958, 5.104, 14.996], [0.848, 4.675, 14.944], [-2.427, 2.258, 14.965], [-4.815, 5.374, 15.006], [-6.05, 7.035, 16.897], [-0.417, 6.26, 16.95], [-2.831, 9.471, 16.907], [-1.22, 0.627, 16.94], [-3.627, 3.807, 16.944], [-0.792, 3.41, 16.931], [-3.23, 6.662, 16.929], [2.396, 5.862, 16.939], [-0.028, 9.059, 16.954], [-6.464, 4.213, 16.91], [0.788, 4.646, 18.946], [-1.628, 7.851, 18.95], [-4.035, 11.061, 18.938], [-2.421, 2.227, 18.968], [-4.834, 5.437, 18.927], [0.398, 1.83, 18.937], [-2.014, 5.032, 18.938], [-4.434, 8.252, 18.916], [1.167, 7.435, 18.966], [-5.234, 2.626, 18.932], [-6.024, 7.057, 20.913], [-0.436, 6.25, 20.999], [-2.826, 9.455, 20.912], [-1.218, 0.612, 20.923], [-3.647, 3.842, 20.965], [-0.826, 3.467, 20.978], [-3.212, 6.63, 20.93], [2.399, 5.848, 20.972], [-0.043, 9.044, 20.989], [-6.428, 4.212, 20.942]]}, "structure_relaxed_in_r2scan": {"lattice_angstrom": [[4.013, 8.027, 0.0], [-8.027, 4.013, 0.0], [-2.446, 0.204, 38.14]], "species": ["Pt", "In", "Pt", "Pt", "Pt", "Pt", "In", "In", "In", "In", "Pt", "Ge", "Pt", "Pt", "Ge", "Ge", "Ge", "Pt", "Pt", "Ge", "Ge", "Ge", "Ge", "Pt", "Pt", "Ge", "Ge", "Pt", "Pt", "Pt", "Pt", "Ge", "Ge", "Ge", "Ge", "Ge", "Ge", "Ge", "Ge", "Ge", "Ge", "Ge", "Ge", "Ge", "Ge", "Ge", "Ge", "Ge", "Ge", "Ge", "Ge", "Ge", "Ge", "Ge", "Ge", "Ge", "Ge", "Ge", "Ge", "Ge", "Ge", "Ge", "Ge", "Ge", "Ge", "Ge", "Ge", "Ge", "Ge", "Ge", "Ge", "Ge", "Ge", "Ge", "Ge", "Ge", "Ge", "Ge", "Ge", "Ge", "Ge", "Ge", "Ge", "Ge", "Ge", "Ge", "Ge", "Ge", "Ge", "Ge", "Ge", "Ge", "Ge", "Ge", "Ge", "Ge", "Ge", "Pt", "Pt", "Pt", "Ge", "Pt", "Ge", "Ge", "Pt", "Ge", "Ge", "Ge", "Ge", "Ge", "Pt", "Ge", "Pt", "Pt", "Pt", "Pt", "Pt", "Pt", "Pt", "In", "Pt", "In", "Pt", "Pt", "In", "In", "In", "Pt", "Pt", "Pt", "Pt", "Pt", "Pt", "Pt", "Pt", "Pt", "Pt", "In", "In", "In", "In", "In", "Pt", "Pt", "Pt", "Pt", "Pt", "Pt", "Pt", "Pt", "Pt", "Pt", "Pt", "Pt", "Pt", "Pt", "Pt"], "cartesian_positions_angstrom": [[-5.187, 5.669, -15.315], [0.034, 2.059, -15.232], [-1.907, 8.046, -15.275], [-4.313, 11.284, -15.199], [-2.858, 2.462, -15.245], [0.367, 4.87, -15.126], [-4.808, 8.554, -15.127], [-2.414, 5.304, -15.123], [-5.594, 2.836, -15.069], [0.82, 7.614, -15.064], [-1.575, 0.81, -13.219], [-5.665, 6.579, -13.158], [-4.34, 4.412, -12.961], [-0.626, 6.256, -12.932], [-2.306, 3.135, -12.958], [-2.231, 8.158, -12.952], [-3.934, 11.028, -12.793], [0.11, 3.376, -12.68], [-4.491, 8.578, -12.201], [1.135, 7.567, -11.558], [-4.396, 2.741, -11.067], [-0.356, 1.53, -11.03], [-3.979, 6.149, -11.12], [-6.481, 3.941, -10.944], [-1.097, 8.445, -10.834], [0.218, 4.99, -10.888], [-3.26, 9.764, -10.246], [-6.242, 6.703, -10.194], [-2.493, 1.723, -9.918], [-1.862, 5.855, -10.041], [2.311, 5.8, -9.963], [-2.048, 3.846, -8.711], [-6.018, 4.637, -8.637], [2.086, 7.787, -8.544], [-1.914, 7.743, -8.525], [2.057, 4.089, -8.242], [-4.012, 4.069, -7.208], [0.065, 0.076, -7.146], [0.079, 7.99, -7.086], [-0.105, 3.977, -7.091], [-3.881, 8.028, -7.016], [-0.022, 10.067, -5.731], [-3.989, 5.989, -5.661], [-3.968, 10.096, -5.696], [-0.009, 2.007, -5.657], [-0.018, 5.989, -5.666], [2.007, 6.02, -4.257], [-2.007, 2.007, -4.257], [-2.007, 6.02, -4.257], [-2.007, 10.033, -4.257], [-6.02, 6.02, -4.257], [2.007, 8.027, -2.838], [-2.007, 4.013, -2.838], [-2.007, 8.027, -2.838], [-6.02, 4.013, -2.838], [-6.02, 8.027, -2.838], [-4.013, 8.027, -1.419], [0.0, 0.0, -1.419], [0.0, 4.013, -1.419], [0.0, 8.027, -1.419], [-4.013, 4.013, -1.419], [-4.013, 10.033, 0.0], [0.0, 2.007, 0.0], [0.0, 6.02, 0.0], [0.0, 10.033, 0.0], [-4.013, 6.02, 0.0], [-2.007, 6.02, 1.419], [-2.007, 10.033, 1.419], [-6.02, 6.02, 1.419], [2.007, 6.02, 1.419], [-2.007, 2.007, 1.419], [-2.007, 8.027, 2.838], [-6.02, 4.013, 2.838], [-6.02, 8.027, 2.838], [2.007, 8.027, 2.838], [-2.007, 4.013, 2.838], [0.0, 4.013, 4.257], [0.0, 8.027, 4.257], [-4.013, 4.013, 4.257], [-4.013, 8.027, 4.257], [0.0, 0.0, 4.257], [0.011, 6.015, 5.697], [-0.037, 10.034, 5.684], [-4.02, 6.007, 5.69], [-4.022, 10.03, 5.67], [0.077, 2.0, 5.667], [-1.965, 1.998, 6.963], [-2.015, 5.954, 7.101], [2.028, 5.995, 7.112], [-5.992, 5.945, 7.183], [-2.058, 10.153, 7.155], [-2.194, 7.999, 8.46], [-1.982, 3.892, 8.491], [-5.925, 7.987, 8.574], [2.122, 8.063, 8.498], [-6.051, 4.027, 8.812], [-0.023, 8.992, 9.436], [0.027, 3.86, 9.974], [-3.972, 8.004, 10.077], [-3.934, 3.328, 10.086], [0.74, 6.188, 10.332], [-0.073, 0.586, 10.156], [-3.703, 5.653, 10.664], [-4.186, 10.314, 10.824], [-1.26, 7.495, 11.005], [-1.776, 2.408, 11.001], [1.505, 4.0, 11.912], [-5.553, 2.852, 12.271], [-6.796, 5.068, 12.411], [0.531, 7.848, 12.634], [-4.763, 6.627, 12.607], [-1.796, 5.729, 12.617], [-3.006, 9.003, 12.653], [2.303, 6.112, 12.716], [-1.297, 0.848, 12.87], [-0.65, 3.58, 12.918], [-3.512, 3.971, 12.938], [0.46, 1.788, 14.827], [-1.275, 10.63, 14.819], [-4.032, 11.072, 14.853], [-4.463, 8.309, 14.868], [-1.66, 7.89, 14.894], [1.137, 7.509, 14.966], [-1.973, 5.116, 14.977], [0.836, 4.696, 14.942], [-2.466, 2.281, 14.914], [-4.826, 5.405, 15.003], [-6.048, 7.061, 16.884], [-0.413, 6.269, 16.93], [-2.828, 9.489, 16.912], [-1.226, 0.656, 16.934], [-3.636, 3.833, 16.924], [-0.818, 3.426, 16.924], [-3.239, 6.682, 16.907], [2.403, 5.881, 16.946], [-0.026, 9.086, 16.94], [-6.464, 4.236, 16.919], [0.789, 4.663, 18.941], [-1.622, 7.862, 18.924], [-4.036, 11.072, 18.94], [-2.43, 2.25, 18.959], [-4.85, 5.462, 18.921], [0.385, 1.865, 18.924], [-2.026, 5.049, 18.903], [-4.44, 8.267, 18.913], [1.175, 7.455, 18.953], [-5.231, 2.65, 18.921], [-6.03, 7.073, 20.914], [-0.438, 6.268, 20.964], [-2.813, 9.451, 20.892], [-1.224, 0.64, 20.895], [-3.646, 3.872, 20.933], [-0.832, 3.496, 20.962], [-3.211, 6.645, 20.904], [2.401, 5.856, 20.988], [-0.044, 9.059, 20.973], [-6.444, 4.236, 20.922]]}}, {"contact_face": "(100)", "contact_strains_percent": [-0.0, -0.0], "area_angstrom2": 64.4, "formula": "Ge60In12Pt44", "electron_barrier_eV": 0.52, "hole_barrier_eV": 0.14, "interface_energy_J_per_m2": 0.07, "k_mesh": [4, 4, 1], "largest_force_eV_per_angstrom": 0.053, "relaxation_settled": true, "thickest_mixed_layer_angstrom": 0.0, "contact_atoms": 56, "contact_atoms_over_3.6_angstrom_from_the_semiconductors": 40, "structure_from_the_learned_potential": {"lattice_angstrom": [[8.027, 0.0, 0.0], [0.0, 8.027, 0.0], [-2.032, 1.998, 35.223]], "species": ["Pt", "Pt", "Pt", "Pt", "In", "In", "In", "In", "Pt", "Pt", "Pt", "Pt", "Pt", "Pt", "Pt", "Pt", "Ge", "Ge", "Ge", "Ge", "Ge", "Ge", "Ge", "Ge", "Ge", "Ge", "Ge", "Ge", "Ge", "Ge", "Ge", "Ge", "Ge", "Ge", "Ge", "Ge", "Ge", "Ge", "Ge", "Ge", "Ge", "Ge", "Ge", "Ge", "Ge", "Ge", "Ge", "Ge", "Ge", "Ge", "Ge", "Ge", "Ge", "Ge", "Ge", "Ge", "Ge", "Ge", "Ge", "Ge", "Ge", "Ge", "Ge", "Ge", "Ge", "Ge", "Ge", "Ge", "Ge", "Ge", "Ge", "Ge", "Ge", "Ge", "Ge", "Ge", "Pt", "Pt", "Pt", "Pt", "Pt", "Pt", "Pt", "Pt", "In", "In", "In", "In", "Pt", "Pt", "Pt", "Pt", "Pt", "Pt", "Pt", "Pt", "Pt", "Pt", "Pt", "Pt", "In", "In", "In", "In", "Pt", "Pt", "Pt", "Pt", "Pt", "Pt", "Pt", "Pt", "Pt", "Pt", "Pt", "Pt"], "cartesian_positions_angstrom": [[6.029, 2.011, -13.605], [2.015, 2.01, -13.605], [2.015, 6.023, -13.605], [6.029, 6.022, -13.605], [4.022, 8.03, -13.571], [8.035, 8.03, -13.571], [8.035, 4.017, -13.571], [4.022, 4.017, -13.571], [6.028, 8.028, -11.575], [2.014, 4.015, -11.574], [2.014, 8.028, -11.573], [6.028, 4.015, -11.572], [4.02, 6.02, -11.49], [8.033, 6.02, -11.49], [8.033, 2.007, -11.49], [4.02, 2.007, -11.49], [6.026, 2.009, -10.024], [6.026, 6.025, -10.024], [2.012, 6.023, -10.024], [2.012, 2.01, -10.024], [6.026, 4.017, -8.534], [2.012, 8.03, -8.532], [2.012, 4.017, -8.532], [6.026, 8.03, -8.531], [4.019, 4.017, -7.123], [8.031, 4.017, -7.123], [4.018, 8.031, -7.122], [8.032, 8.031, -7.122], [4.015, 6.024, -5.687], [4.015, 2.011, -5.687], [0.001, 6.024, -5.687], [0.001, 2.011, -5.687], [6.02, 2.007, -4.257], [6.02, 6.02, -4.257], [2.007, 2.007, -4.257], [2.007, 6.02, -4.257], [6.02, 4.013, -2.838], [6.02, 8.027, -2.838], [2.007, 4.013, -2.838], [2.007, 8.027, -2.838], [0.0, 0.0, -1.419], [0.0, 4.013, -1.419], [4.013, 0.0, -1.419], [4.013, 4.013, -1.419], [0.0, 2.007, 0.0], [0.0, 6.02, 0.0], [4.013, 2.007, 0.0], [4.013, 6.02, 0.0], [2.007, 6.02, 1.419], [2.007, 2.007, 1.419], [6.02, 6.02, 1.419], [6.02, 2.007, 1.419], [2.007, 8.027, 2.838], [2.007, 4.013, 2.838], [6.02, 8.027, 2.838], [6.02, 4.013, 2.838], [4.013, 4.013, 4.257], [4.013, 0.0, 4.257], [8.027, 4.013, 4.257], [8.027, 0.0, 4.257], [4.01, 6.02, 5.688], [4.01, 2.006, 5.688], [8.023, 6.02, 5.688], [8.023, 2.006, 5.688], [6.015, 2.0, 7.123], [2.002, 2.001, 7.121], [2.002, 6.014, 7.121], [6.015, 6.014, 7.123], [1.996, 8.02, 8.534], [1.996, 4.006, 8.534], [6.009, 4.006, 8.536], [6.009, 8.02, 8.537], [8.012, 4.01, 10.03], [3.996, 4.01, 10.03], [3.996, 8.023, 10.03], [8.013, 8.023, 10.03], [8.008, 2.004, 11.496], [3.994, 2.004, 11.496], [3.994, 6.017, 11.496], [8.008, 6.017, 11.496], [6.002, 8.025, 11.572], [6.002, 4.012, 11.573], [1.989, 4.012, 11.576], [1.989, 8.025, 11.577], [6.001, 6.018, 13.572], [6.001, 2.005, 13.572], [1.988, 6.018, 13.573], [1.988, 2.005, 13.573], [3.996, 8.024, 13.61], [8.007, 8.024, 13.61], [8.007, 4.01, 13.61], [3.995, 4.01, 13.61], [3.995, 2.002, 15.606], [3.995, 6.015, 15.606], [8.008, 2.002, 15.606], [8.008, 6.015, 15.606], [1.988, 4.01, 15.6], [1.988, -0.004, 15.6], [6.002, 4.01, 15.6], [6.002, -0.004, 15.601], [1.989, 2.004, 17.611], [1.989, 6.017, 17.611], [6.002, 2.004, 17.611], [6.002, 6.017, 17.611], [3.995, 4.009, 17.613], [3.995, -0.004, 17.613], [8.009, 4.009, 17.613], [8.009, -0.004, 17.613], [3.996, 2.001, 19.625], [3.996, 6.014, 19.624], [8.009, 2.001, 19.624], [8.009, 6.014, 19.624], [1.99, 4.008, 19.618], [1.99, -0.005, 19.618], [6.003, 4.008, 19.618], [6.003, -0.005, 19.618]]}, "structure_relaxed_in_r2scan": {"lattice_angstrom": [[8.027, 0.0, 0.0], [0.0, 8.027, 0.0], [-2.029, 2.002, 35.196]], "species": ["Pt", "Pt", "Pt", "Pt", "In", "In", "In", "In", "Pt", "Pt", "Pt", "Pt", "Pt", "Pt", "Pt", "Pt", "Ge", "Ge", "Ge", "Ge", "Ge", "Ge", "Ge", "Ge", "Ge", "Ge", "Ge", "Ge", "Ge", "Ge", "Ge", "Ge", "Ge", "Ge", "Ge", "Ge", "Ge", "Ge", "Ge", "Ge", "Ge", "Ge", "Ge", "Ge", "Ge", "Ge", "Ge", "Ge", "Ge", "Ge", "Ge", "Ge", "Ge", "Ge", "Ge", "Ge", "Ge", "Ge", "Ge", "Ge", "Ge", "Ge", "Ge", "Ge", "Ge", "Ge", "Ge", "Ge", "Ge", "Ge", "Ge", "Ge", "Ge", "Ge", "Ge", "Ge", "Pt", "Pt", "Pt", "Pt", "Pt", "Pt", "Pt", "Pt", "In", "In", "In", "In", "Pt", "Pt", "Pt", "Pt", "Pt", "Pt", "Pt", "Pt", "Pt", "Pt", "Pt", "Pt", "In", "In", "In", "In", "Pt", "Pt", "Pt", "Pt", "Pt", "Pt", "Pt", "Pt", "Pt", "Pt", "Pt", "Pt"], "cartesian_positions_angstrom": [[6.026, 2.009, -13.605], [2.012, 2.008, -13.605], [2.012, 6.022, -13.605], [6.026, 6.02, -13.605], [4.019, 8.028, -13.53], [8.033, 8.028, -13.53], [8.032, 4.014, -13.529], [4.019, 4.014, -13.529], [6.026, 8.027, -11.534], [2.012, 4.014, -11.533], [2.012, 8.027, -11.531], [6.026, 4.014, -11.53], [4.019, 6.021, -11.499], [8.033, 6.021, -11.499], [8.033, 2.007, -11.499], [4.019, 2.007, -11.499], [6.026, 2.005, -10.004], [6.026, 6.022, -10.004], [2.013, 6.019, -10.004], [2.013, 2.008, -10.004], [6.023, 4.013, -8.541], [2.01, 8.026, -8.541], [2.01, 4.013, -8.539], [6.023, 8.026, -8.538], [4.017, 4.013, -7.122], [8.029, 4.013, -7.122], [4.016, 8.027, -7.121], [8.03, 8.027, -7.121], [4.014, 6.02, -5.696], [4.014, 2.007, -5.696], [0.0, 6.02, -5.696], [0.0, 2.007, -5.696], [6.02, 2.007, -4.257], [6.02, 6.02, -4.257], [2.007, 2.007, -4.257], [2.007, 6.02, -4.257], [6.02, 4.013, -2.838], [6.02, 8.027, -2.838], [2.007, 4.013, -2.838], [2.007, 8.027, -2.838], [0.0, 0.0, -1.419], [0.0, 4.013, -1.419], [4.013, 0.0, -1.419], [4.013, 4.013, -1.419], [0.0, 2.007, 0.0], [0.0, 6.02, 0.0], [4.013, 2.007, 0.0], [4.013, 6.02, 0.0], [2.007, 6.02, 1.419], [2.007, 2.007, 1.419], [6.02, 6.02, 1.419], [6.02, 2.007, 1.419], [2.007, 8.027, 2.838], [2.007, 4.013, 2.838], [6.02, 8.027, 2.838], [6.02, 4.013, 2.838], [4.013, 4.013, 4.257], [4.013, 0.0, 4.257], [8.027, 4.013, 4.257], [8.027, 0.0, 4.257], [4.009, 6.02, 5.698], [4.009, 2.006, 5.698], [8.022, 6.02, 5.698], [8.022, 2.006, 5.698], [6.015, 2.005, 7.126], [2.001, 2.005, 7.125], [2.001, 6.018, 7.125], [6.015, 6.018, 7.126], [1.995, 8.024, 8.543], [1.995, 4.011, 8.544], [6.008, 4.011, 8.545], [6.008, 8.024, 8.546], [8.014, 4.012, 10.009], [4.0, 4.012, 10.009], [3.999, 8.026, 10.009], [8.015, 8.026, 10.009], [8.012, 2.005, 11.505], [3.999, 2.005, 11.505], [3.999, 6.018, 11.505], [8.012, 6.018, 11.505], [6.006, 8.025, 11.536], [6.006, 4.011, 11.538], [1.993, 4.011, 11.539], [1.993, 8.025, 11.54], [6.004, 6.018, 13.536], [6.004, 2.005, 13.536], [1.991, 6.018, 13.537], [1.991, 2.005, 13.537], [3.999, 8.024, 13.613], [8.01, 8.024, 13.613], [8.011, 4.011, 13.613], [3.998, 4.011, 13.613], [3.997, 2.004, 15.614], [3.997, 6.018, 15.614], [8.01, 2.004, 15.614], [8.01, 6.018, 15.614], [1.99, 4.011, 15.59], [1.99, -0.002, 15.59], [6.004, 4.011, 15.59], [6.004, -0.002, 15.591], [1.99, 2.004, 17.603], [1.99, 6.017, 17.603], [6.003, 2.004, 17.603], [6.003, 6.017, 17.603], [3.996, 4.011, 17.603], [3.996, -0.003, 17.603], [8.01, 4.011, 17.603], [8.01, -0.003, 17.603], [3.997, 2.004, 19.616], [3.997, 6.017, 19.615], [8.01, 2.004, 19.615], [8.01, 6.017, 19.615], [1.99, 4.01, 19.591], [1.99, -0.003, 19.591], [6.003, 4.01, 19.591], [6.003, -0.003, 19.591]]}}, {"contact_face": "(110)", "contact_strains_percent": [-0.0, -5.8], "area_angstrom2": 64.4, "formula": "Ge72In12Pt44", "electron_barrier_eV": 0.69, "hole_barrier_eV": -0.03, "interface_energy_J_per_m2": -0.23, "k_mesh": [6, 2, 1], "largest_force_eV_per_angstrom": 0.03, "relaxation_settled": true, "thickest_mixed_layer_angstrom": 3.9, "contact_atoms": 56, "contact_atoms_over_3.6_angstrom_from_the_semiconductors": 22, "structure_from_the_learned_potential": {"lattice_angstrom": [[4.013, 4.013, 0.0], [-8.027, 8.027, 0.0], [3.842, -2.641, 39.255]], "species": ["Pt", "Pt", "Pt", "Pt", "Pt", "Pt", "In", "In", "Pt", "Pt", "In", "Pt", "Ge", "Ge", "Pt", "Pt", "Ge", "Pt", "Pt", "Ge", "Ge", "Pt", "Ge", "Pt", "Ge", "Ge", "Pt", "Ge", "Ge", "Ge", "Ge", "Ge", "Ge", "Ge", "Ge", "Ge", "Ge", "Ge", "Ge", "Ge", "Ge", "Ge", "Ge", "Ge", "Ge", "Ge", "Ge", "Ge", "Ge", "Ge", "Ge", "Ge", "Ge", "Ge", "Ge", "Ge", "Ge", "Ge", "Ge", "Ge", "Ge", "Ge", "Ge", "Ge", "Ge", "Ge", "Ge", "Ge", "Ge", "Ge", "Ge", "Ge", "Ge", "Ge", "Ge", "Ge", "Ge", "Ge", "Ge", "Ge", "Ge", "Ge", "Ge", "Ge", "Ge", "Pt", "Ge", "Pt", "Ge", "Pt", "Pt", "Pt", "Ge", "Pt", "Ge", "Pt", "Ge", "Ge", "Pt", "Pt", "Pt", "In", "In", "In", "Pt", "Pt", "Pt", "Pt", "Pt", "Pt", "In", "In", "In", "Pt", "Pt", "Pt", "Pt", "Pt", "Pt", "Pt", "Pt", "Pt", "In", "In", "In", "Pt", "Pt", "Pt"], "cartesian_positions_angstrom": [[-3.041, 7.098, -17.517], [-0.99, 9.055, -17.466], [-3.738, 11.804, -17.315], [-5.768, 9.759, -17.315], [-0.565, 4.577, -17.164], [1.474, 6.636, -17.158], [-5.271, 7.319, -15.97], [-0.169, 2.211, -15.841], [1.893, 4.154, -15.798], [-3.204, 9.368, -15.778], [-2.95, 4.873, -15.654], [-1.549, 7.274, -15.3], [0.272, 5.814, -15.067], [-5.257, 10.153, -14.846], [-7.592, 7.978, -14.448], [-3.686, 6.639, -13.595], [-2.405, 8.676, -13.388], [0.736, 4.413, -13.094], [0.066, 7.85, -13.018], [-1.548, 3.647, -12.748], [-5.76, 7.506, -12.776], [1.805, 1.816, -12.71], [3.146, 4.497, -12.385], [-3.692, 10.341, -11.775], [-3.914, 5.637, -11.335], [-0.008, 6.021, -11.328], [-0.214, 2.484, -11.114], [-5.819, 10.074, -10.176], [-2.01, 10.019, -10.056], [-1.986, 5.968, -9.897], [1.895, 6.064, -9.771], [-5.954, 8.063, -8.669], [-2.045, 8.037, -8.56], [2.003, 3.958, -8.572], [-2.019, 4.038, -8.394], [-7.98, 8.033, -7.199], [-4.04, 8.033, -7.124], [-0.058, 8.048, -7.068], [0.042, 3.98, -7.072], [0.006, 1.967, -5.685], [0.0, 6.015, -5.676], [-4.027, 6.044, -5.67], [-4.003, 10.057, -5.713], [-2.007, 10.033, -4.257], [2.007, 2.007, -4.257], [2.007, 6.02, -4.257], [-2.007, 6.02, -4.257], [-6.02, 8.027, -2.838], [2.007, 4.013, -2.838], [-2.007, 4.013, -2.838], [-2.007, 8.027, -2.838], [0.0, 8.027, -1.419], [-4.013, 8.027, -1.419], [4.013, 4.013, -1.419], [0.0, 4.013, -1.419], [-4.013, 6.02, 0.0], [-4.013, 10.033, 0.0], [0.0, 2.007, 0.0], [0.0, 6.02, 0.0], [2.007, 6.02, 1.419], [-2.007, 6.02, 1.419], [-2.007, 10.033, 1.419], [2.007, 2.007, 1.419], [-2.007, 4.013, 2.838], [-2.007, 8.027, 2.838], [-6.02, 8.027, 2.838], [2.007, 4.013, 2.838], [4.013, 4.013, 4.257], [0.0, 4.013, 4.257], [0.0, 8.027, 4.257], [-4.013, 8.027, 4.257], [-0.026, 1.994, 5.693], [-0.054, 6.023, 5.69], [-3.982, 6.006, 5.725], [-3.984, 10.05, 5.653], [-5.983, 10.052, 7.044], [1.93, 5.892, 7.091], [-6.016, 6.076, 7.115], [-2.002, 5.959, 7.246], [-2.182, 8.084, 8.54], [-6.066, 8.119, 8.522], [-1.686, 3.795, 8.575], [1.96, 3.916, 8.607], [-0.005, 0.586, 9.892], [-4.14, 8.579, 10.078], [0.176, 3.116, 10.186], [-4.645, 4.51, 10.37], [-2.475, 6.01, 10.522], [-0.147, 5.49, 10.713], [-2.603, 3.248, 10.774], [-3.652, 10.793, 11.48], [-4.914, 6.682, 11.572], [2.013, 2.87, 11.816], [-2.478, 8.368, 12.032], [-1.103, 2.74, 12.718], [0.987, 4.978, 12.844], [-2.757, 6.147, 12.987], [-6.287, 8.21, 13.068], [0.937, 2.262, 14.081], [-1.512, 4.649, 14.307], [-4.248, 7.527, 14.338], [-2.194, 9.442, 14.452], [0.353, 6.908, 14.555], [3.02, 4.161, 14.515], [-6.647, 7.836, 15.713], [-4.65, 9.848, 15.825], [0.746, 4.501, 15.966], [-3.892, 5.161, 15.939], [-1.922, 7.136, 15.951], [-1.223, 2.488, 16.02], [-1.609, 4.855, 17.489], [-4.285, 7.519, 17.355], [1.132, 2.114, 17.396], [0.4, 6.867, 17.484], [-2.258, 9.54, 17.351], [3.15, 4.117, 17.412], [-1.232, 2.462, 18.9], [-4.007, 5.231, 18.98], [-6.545, 7.799, 18.905], [0.769, 4.476, 18.869], [-1.991, 7.248, 18.961], [-4.528, 9.792, 18.899], [0.413, 6.85, 20.38], [-2.313, 9.57, 20.544], [3.149, 4.109, 20.326], [-1.604, 4.833, 20.369], [-4.305, 7.549, 20.525], [1.153, 2.122, 20.335]]}, "structure_relaxed_in_r2scan": {"lattice_angstrom": [[4.013, 4.013, 0.0], [-8.027, 8.027, 0.0], [3.879, -2.698, 39.206]], "species": ["Pt", "Pt", "Pt", "Pt", "Pt", "Pt", "In", "In", "Pt", "Pt", "In", "Pt", "Ge", "Ge", "Pt", "Pt", "Ge", "Pt", "Pt", "Ge", "Ge", "Pt", "Ge", "Pt", "Ge", "Ge", "Pt", "Ge", "Ge", "Ge", "Ge", "Ge", "Ge", "Ge", "Ge", "Ge", "Ge", "Ge", "Ge", "Ge", "Ge", "Ge", "Ge", "Ge", "Ge", "Ge", "Ge", "Ge", "Ge", "Ge", "Ge", "Ge", "Ge", "Ge", "Ge", "Ge", "Ge", "Ge", "Ge", "Ge", "Ge", "Ge", "Ge", "Ge", "Ge", "Ge", "Ge", "Ge", "Ge", "Ge", "Ge", "Ge", "Ge", "Ge", "Ge", "Ge", "Ge", "Ge", "Ge", "Ge", "Ge", "Ge", "Ge", "Ge", "Ge", "Pt", "Ge", "Pt", "Ge", "Pt", "Pt", "Pt", "Ge", "Pt", "Ge", "Pt", "Ge", "Ge", "Pt", "Pt", "Pt", "In", "In", "In", "Pt", "Pt", "Pt", "Pt", "Pt", "Pt", "In", "In", "In", "Pt", "Pt", "Pt", "Pt", "Pt", "Pt", "Pt", "Pt", "Pt", "In", "In", "In", "Pt", "Pt", "Pt"], "cartesian_positions_angstrom": [[-3.115, 7.206, -17.474], [-1.054, 9.126, -17.431], [-3.79, 11.845, -17.305], [-5.796, 9.8, -17.258], [-0.608, 4.656, -17.09], [1.415, 6.688, -17.121], [-5.332, 7.361, -15.928], [-0.196, 2.249, -15.869], [1.877, 4.206, -15.729], [-3.271, 9.445, -15.739], [-3.03, 4.932, -15.643], [-1.599, 7.295, -15.269], [0.253, 5.862, -14.992], [-5.312, 10.189, -14.781], [-7.638, 8.062, -14.367], [-3.676, 6.596, -13.491], [-2.487, 8.688, -13.384], [0.718, 4.447, -13.038], [0.052, 7.815, -12.985], [-1.566, 3.705, -12.66], [-5.808, 7.413, -12.743], [1.81, 1.721, -12.64], [3.102, 4.5, -12.287], [-3.743, 10.312, -11.677], [-3.982, 5.566, -11.264], [0.005, 6.035, -11.261], [-0.207, 2.478, -11.1], [-5.819, 10.03, -10.13], [-2.047, 10.008, -9.974], [-2.013, 5.948, -9.89], [1.895, 6.066, -9.737], [-5.937, 8.049, -8.61], [-2.055, 8.005, -8.526], [2.015, 3.946, -8.549], [-2.011, 4.034, -8.355], [-7.973, 8.027, -7.168], [-4.029, 8.018, -7.078], [-0.059, 8.042, -7.059], [0.048, 3.981, -7.053], [0.002, 1.968, -5.674], [0.005, 6.012, -5.671], [-4.026, 6.027, -5.652], [-4.0, 10.052, -5.697], [-2.007, 10.033, -4.257], [2.007, 2.007, -4.257], [2.007, 6.02, -4.257], [-2.007, 6.02, -4.257], [-6.02, 8.027, -2.838], [2.007, 4.013, -2.838], [-2.007, 4.013, -2.838], [-2.007, 8.027, -2.838], [0.0, 8.027, -1.419], [-4.013, 8.027, -1.419], [4.013, 4.013, -1.419], [0.0, 4.013, -1.419], [-4.013, 6.02, 0.0], [-4.013, 10.033, 0.0], [0.0, 2.007, 0.0], [0.0, 6.02, 0.0], [2.007, 6.02, 1.419], [-2.007, 6.02, 1.419], [-2.007, 10.033, 1.419], [2.007, 2.007, 1.419], [-2.007, 4.013, 2.838], [-2.007, 8.027, 2.838], [-6.02, 8.027, 2.838], [2.007, 4.013, 2.838], [4.013, 4.013, 4.257], [0.0, 4.013, 4.257], [0.0, 8.027, 4.257], [-4.013, 8.027, 4.257], [-0.016, 1.996, 5.676], [-0.055, 6.023, 5.674], [-3.985, 6.012, 5.714], [-3.989, 10.043, 5.646], [-5.98, 10.058, 7.034], [1.942, 5.917, 7.042], [-6.017, 6.085, 7.089], [-2.006, 5.958, 7.23], [-2.152, 8.093, 8.518], [-6.079, 8.095, 8.527], [-1.695, 3.813, 8.551], [1.972, 3.962, 8.541], [-0.05, 0.635, 9.877], [-4.126, 8.57, 10.023], [0.205, 3.159, 10.055], [-4.596, 4.511, 10.369], [-2.455, 5.976, 10.558], [-0.131, 5.498, 10.675], [-2.535, 3.195, 10.794], [-3.686, 10.801, 11.42], [-4.904, 6.694, 11.577], [1.986, 2.886, 11.736], [-2.476, 8.41, 11.954], [-1.105, 2.873, 12.815], [0.892, 4.906, 12.83], [-2.724, 6.216, 12.991], [-6.292, 8.198, 13.03], [0.977, 2.248, 14.033], [-1.565, 4.736, 14.377], [-4.264, 7.536, 14.331], [-2.237, 9.449, 14.429], [0.354, 6.889, 14.576], [3.006, 4.17, 14.462], [-6.672, 7.856, 15.677], [-4.67, 9.856, 15.802], [0.743, 4.468, 15.95], [-3.937, 5.186, 15.918], [-1.952, 7.17, 15.954], [-1.234, 2.467, 15.966], [-1.628, 4.853, 17.459], [-4.311, 7.541, 17.36], [1.123, 2.11, 17.4], [0.38, 6.876, 17.457], [-2.296, 9.574, 17.345], [3.148, 4.119, 17.396], [-1.245, 2.468, 18.88], [-4.033, 5.255, 18.949], [-6.562, 7.821, 18.925], [0.762, 4.483, 18.843], [-2.01, 7.266, 18.947], [-4.538, 9.81, 18.917], [0.394, 6.865, 20.324], [-2.32, 9.572, 20.544], [3.122, 4.118, 20.319], [-1.626, 4.846, 20.322], [-4.305, 7.564, 20.505], [1.133, 2.145, 20.35]]}}], "notes_on_the_results": {"notes": ["at hole barriers under 0.02 eV the Fermi level is inside r²SCAN's own valence band, whose holes may hold the barrier up", "in 2 of its 3 cells the two crystals have mixed, so the interface isn't abrupt: the barrier there is that of the mixed layer found, and not of the contact's own crystal and face, and the interface energy includes the heat of that reaction, as far as this thin cell and short search let it go", "the search could add or remove atoms at the chemical potentials given, as if from a reservoir, and the interface energy includes what that gained; had the two crystals been their only source, with pure elements left over, the same cells would give 0.17 J/m², or less if those elements reacted in turn"]}, "run_times": ["structure search with the learned potential PET-MAD, 3 runs (116 to 157 atoms): 481 to 636 s each on 16 vCPUs (AMD EPYC, Intel Xeon).", "r²SCAN relaxation in our DFT code, 3 runs (116 to 157 atoms): 150 to 420 s each on 16 vCPUs (AMD EPYC, Intel Xeon).", "r²SCAN single point in our DFT code (157 atoms): 691 s on 60 vCPUs (Intel Xeon).", "r²SCAN single point in our DFT code, 2 runs (116 to 128 atoms): 180 to 243 s each on 16 vCPUs (AMD EPYC)."]}